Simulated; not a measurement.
{"formula": "YRuRhB2", "space_group": "I-4m2", "property": "electric field gradients and quadrupole couplings", "method": {"name": "r²SCAN", "program": "dft", "known_error": "In our tests on 74 crystals, 83 quadrupole couplings of various elements lay typically 10% from the measured ones, and within 25% four times in five, though small ones can be far off."}, "notes": ["The gradients are for atoms at rest. Vzz is the tensor's principal value of largest size. A coupling is the size of eQVzz/h, for the isotope's tabulated quadrupole moment Q (Stone, IAEA, INDC(NDS)-0833, 2021)."], "caution": "Some of these results are doubtful; see the notes after them.", "structure": {"cell": {"a": 3.886, "c": 9.383}, "sites": [["Y", "2a", 0, 0, 0], ["Ru", "2c", 0, 0.5, 0.25], ["Rh", "2d", 0, 0.5, 0.75], ["B", "4e", 0, 0, 0.3393]], "relaxed_in": "r²SCAN", "starting_structure": "a calculated one from the Alexandria database"}, "values": {"sites": {"Y": {"Vzz_1e21_V_per_m2": -11.9, "asymmetry": 0.0}, "Ru": {"Vzz_1e21_V_per_m2": 11.7, "asymmetry": 0.0, "isotope": "101Ru", "quadrupole_coupling_size_MHz": 130, "highest_NQR_line_MHz": 38.9}, "Rh": {"Vzz_1e21_V_per_m2": 13.4, "asymmetry": 0.0}, "B": {"Vzz_1e21_V_per_m2": 1.25, "asymmetry": 0.34, "Vzz_axis": "along c", "isotope": "11B", "quadrupole_coupling_size_MHz": 1.23, "highest_NQR_line_MHz": 0.627}}}, "ground_state": {"method": "r²SCAN", "program": "dft", "energy_above_hull_meV_per_atom": 39, "magnetic_order": "none"}, "notes_on_the_results": {"notes": ["By Löwdin's projections, B's p orbital along the axis of Vzz holds 0.76 electrons, and the two across it 0.88 each on average. These counts move charge from anions to cations, so they compare only between sites with like neighbours, and to about 0.03 electron. In our tests an imbalance of under 0.2 electron followed the gradient poorly.", "At Y, Ru and Rh, a coarser mesh of k-points may change the gradient by up to a quarter, or by 0.04 × 10²¹ V/m² where it is small."]}, "run_times": {"this_property": ["r²SCAN single point with electric field gradients, 2 runs (5 atoms): 15 s (3,087 k-points) and 23 s (5,400 k-points) on 4 vCPUs (AMD EPYC).", "r²SCAN single point (5 atoms, 1,600 k-points): 14 s on 4 vCPUs (AMD EPYC).", "Together these used 3.5 vCPU-minutes."]}}